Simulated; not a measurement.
{"formula": "ScCo2Ga", "space_group": "P4/mmm", "property": "magnetic ground state among collinear orders", "method": {"name": "r²SCAN", "program": "dft", "known_error": "On metals of V to Ni other than oxides and halides in our tests, it told rightly whether a magnet has a net moment or is an antiferromagnet in 82 of 96, made strong magnets' net moments 14% too large on average, and gave moments to 13 of 22 that have no magnetic order. Its competing phases and elements may have used any of our builds. Put on one zero, their energies agreed within 0.13 meV per atom in nine of ten, but about one magnetic run in fifty ended in another state."}, "notes": ["The moments are spins alone, and a site's is that within a sphere whose radius is about 0.4 of its atom's shortest bond.", "r²SCAN puts the magnetic metals Cr, Fe and Co too low in energy beside many of their compounds, so one that has been made can seem unstable, most of all where that element is among its competing phases.", "Plain r²SCAN's moments in the antiferromagnetic metals that we tested were about right where the measured ones are large, but 1 to 2 μB too high where those are about 2 μB or less. Plain r²SCAN also gives moments, small or large, to many metals that have no magnetic order."], "caution": "Some of these results are doubtful; see the notes after them.", "values": {"magnetic_order": "antiferromagnetic", "kind_of_order_is_decided_in_this_method": true, "net_moment_μB_per_formula_unit": 0.0, "site_moments_μB": {"Co": [1.26, -1.26]}, "list_of_orders": [{"order": "the ground state's order (spins opposed in none of the Co–Co pairs at 2.88 Å and all at 3.12 Å)", "energy_meV_per_magnetic_atom": -29}, {"order": "spins opposed in all of the Co–Co pairs at 2.88 Å and none at 3.12 Å (0.8 μB on Co)", "energy_meV_per_magnetic_atom": -19.3}, {"order": "spins opposed in half of the Co–Co pairs at 2.88 Å and none at 3.12 Å (0.7 μB on Co)", "energy_meV_per_magnetic_atom": -10.3}, {"order": "parallel spins on Co (0.3 μB on Co)", "energy_meV_per_magnetic_atom": 0}]}, "measured": ["Measured on Co2ScGa (Fm-3m): saturation moment per atom 0.125 μB (at 4.2 or 5 K)."], "structure": {"cell": {"a": 4.129, "c": 3.155}, "sites": [["Sc", "1a", 0, 0, 0], ["Co", "2e", 0, 0.5, 0.5], ["Ga", "1c", 0.5, 0.5, 0]], "relaxed_in": "r²SCAN", "starting_structure": "a calculated one from the Open Quantum Materials Database"}, "ground_state": {"method": "r²SCAN", "program": "dft", "energy_above_hull_meV_per_atom": 104}, "notes_on_the_results": {"notes": ["By their coarse meshes of k-points, the list's energies can be several meV off.", "Another structure of this formula, one from the Materials Project in space group Fm-3m, lies 54 meV per atom below the crystal.", "Spins are parallel out to 2.92 Å, and opposed in all of the Co–Co pairs at 3.16 Å and in none at 4.13 Å. The spins form alternating (001) layers, 3.2 Å apart.", "This is the lowest state found from eight collinear starts. The list's distances and energies, per Co, are from rougher runs with fewer k-points, on the structure relaxed from parallel spins. With the two compared states relaxed and with the full k-points, this state lies 42 meV per Co below the state whose large Co spins are parallel. The list leaves out the state without moments, which lies at +4.2."]}}